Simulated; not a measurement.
{"material": "amorphous SiO₂/largely crystalline HfO₂ with an oxide layer of Ti, at 3.6×10¹⁴ cations/cm²", "family": "thinner and thicker dipole layers between amorphous silica and largely crystalline hafnia", "design": {"dopant": "Ti", "codopant": null, "share": 50, "cations": 4}, "added_cations_1e14_per_cm2": {"Ti": 3.63}, "method": "Learned potentials made this structure. NEP89 quenched the two films, and PET-MAD relaxed them, and then, with every mass set to 25 u, melted the middle of the stack at 5000 K, held it at 3200 K for 4.5 ps, cooled it to 1400 K in 9 ps and then to 100 K, and relaxed it. r²SCAN at 500 eV (PAW, Γ point, dipole correction) then relaxed it for up to 12 steps, towards 0.12 eV/Å. Atoms tagged 0 stayed where the potentials put them, and those tagged 2 moved as one body. The undoped stacks' and crystalline oxides' values were calculated beforehand in the DFT code, with the same PAW files. A threshold shift is the vacuum step of a blank, which is the same stack with a layer of HfO₂, less this stack's. The blank's layer has as many cations as this one. What HSE06 adds to the blank is taken from a blank with eight. No cell was tested for whether bonds still join the silica to the hafnia.", "check_against_measurements": "At this dose the method failed its check. With La, Al and Y, mean shifts from the blank were 0.165 V off, where predicting no shift gives 0.166, though the three came out in the measured order. From the stack with no layer, which wasn't the check's zero, they were 0.05 V off. The measured values were interpolated or scaled from other doses, and the other elements and quantities are unchecked at this one. Measured with Ti alone, in other stacks: about +0.25 V for 1 nm of its oxide (Maeng et al., Applied Physics Letters 96, 082905, 2010).", "limits": "There is no silicon channel, gate metal or fixed charge, and the layer was put at the interface by hand. The potentials have no explicit long-range electrostatics. PET-MAD's energies favour large dipoles more than r²SCAN's do, so it probably exaggerates differences between layers. The slab's free faces can set its gap. The melt's height is fixed by an assumed volume for each oxide, which the added thickness mostly repeats.", "note": "This is one small glass. Its step scatters from glass to glass by 0.6 to 1.2 V, depending on the layer, so only the mean of many is a prediction. A state's shares are as the DFT code divides it among the atoms, and another division would give other shares.", "zero_of_the_shifts": "The blank only adds HfO₂ to HfO₂, which should shift nothing, yet its vacuum step lies 0.21 ± 0.05 V from that of the stack with no layer, for an unknown cause. So the zero of these shifts is unsure by about that much, and those from the blank were mostly more negative than the measured ones. This layer's mean shift is negative from the blank and positive from the stack with no layer, so the calculation doesn't show which way it moves a threshold.", "threshold_shift_of_all_cells_V": {"mean": -0.083, "standard_error": 0.065, "cells": 126, "mean_from_the_stack_with_no_layer": 0.122}, "r2SCAN": {"vacuum_step_hafnia_less_silica_eV": -1.876, "slab_gap_eV": 3.538, "highest_filled_state_shares": {"O": 0.95, "Si": 0.0, "Hf": 0.05, "Ti": 0.0}, "lowest_empty_state_shares": {"O": 0.23, "Si": 0.0, "Hf": 0.04, "Ti": 0.73}, "threshold_shift_V": 0.024, "largest_force_left_eV_per_angstrom": 0.051, "dopants": {"Ti": {"effective_coordination_number": 4.72, "oxygen_bond_angstrom": 1.898, "share_of_its_oxygens_on_Si": 0.35, "share_of_its_oxygens_on_Hf": 0.65}}, "Si_O_Si_bridges": 44, "oxygens_on_one_Si": 8, "O_O_bonds": 0}, "structure_from_the_learned_potentials": {"cell_angstrom": [10.5, 10.5, 28.0], "elements": "O O O O Si O Si O O O O O Si O O Si Si Si O Si Si O O O Si O Si O O Si O O O Si O O O O O Si Si O O Si O O O O O Si Si O O O O O O Si Si O Si O O O Si Si O O Si O O Si O O Hf Hf O O O O O O O O O Hf Hf O Hf O Hf Hf Hf Hf O O Hf O Hf O O O O O O O O Hf Hf O Hf Hf Hf O O O Hf O O O O O O Hf O Hf O O O O O O Hf Hf O O O Hf O O O O Hf Hf O Ti O O O Ti O O O O Ti Ti", "tags": "101100001101111010111001000011101101111100010001011101000000111001010010112112121122211212111222212212111212222211222221211211111212212111122212111111111111", "positions_angstrom": [[5.083, 9.57, 12.011], [8.443, 6.073, 7.931], [4.63, 5.389, 15.007], [3.964, 9.721, 14.483], [9.724, 2.888, 8.413], [2.887, 0.908, 8.117], [4.263, 3.494, 7.085], [10.034, 6.24, 5.921], [2.141, 9.567, 12.5], [2.664, 7.403, 10.819], [4.219, 4.968, 6.418], [9.799, 6.533, 10.248], [3.504, 1.794, 9.319], [4.223, 8.954, 9.524], [9.813, 5.696, 12.808], [7.697, 0.242, 5.942], [1.611, 2.324, 11.628], [8.454, 5.959, 6.298], [6.219, 2.52, 13.721], [10.395, 4.206, 12.772], [5.763, 6.108, 14.059], [3.634, 6.554, 8.28], [2.22, 6.694, 6.115], [0.277, 1.392, 11.678], [1.938, 1.7, 7.031], [7.77, 4.581, 5.708], [6.352, 8.117, 6.202], [4.83, 7.526, 6.058], [7.536, 5.231, 10.229], [5.142, 9.954, 10.426], [5.888, 5.576, 12.5], [3.028, 2.708, 6.329], [8.914, 8.857, 9.141], [8.916, 5.522, 9.36], [8.655, 2.882, 7.225], [9.154, 2.037, 9.709], [5.587, 7.714, 13.954], [2.712, 3.7, 16.792], [2.26, 2.197, 10.207], [9.281, 1.916, 11.335], [7.491, 9.409, 8.585], [9.236, 10.458, 5.499], [0.541, 7.594, 8.016], [1.551, 8.517, 11.427], [6.641, 9.567, 5.47], [3.904, 3.24, 8.677], [10.012, 4.357, 9.047], [6.664, 9.842, 9.9], [6.643, 8.289, 7.785], [3.935, 7.36, 9.728], [6.639, 6.222, 11.211], [0.963, 9.251, 10.097], [7.672, 0.173, 7.576], [0.168, 7.964, 12.146], [0.144, 10.117, 7.783], [0.609, 8.67, 5.615], [5.844, 3.1, 6.914], [0.024, 8.908, 8.864], [0.727, 7.261, 6.416], [7.322, 1.73, 5.39], [9.487, 6.915, 11.793], [9.143, 3.318, 12.194], [5.369, 6.793, 10.336], [1.306, 0.767, 5.858], [0.179, 10.134, 6.153], [5.273, 9.269, 13.619], [0.671, 2.4, 7.831], [7.855, 7.226, 11.811], [3.73, 6.478, 6.682], [7.495, 7.1, 5.656], [4.628, 0.972, 10.133], [7.357, 3.101, 6.296], [7.143, 5.498, 14.717], [5.08, 0.128, 17.008], [7.413, 7.128, 22.182], [1.272, 3.568, 18.442], [10.231, 5.224, 18.83], [8.561, 1.879, 22.61], [10.212, 7.083, 17.083], [8.887, 3.63, 20.797], [7.53, 8.881, 18.856], [10.286, 8.869, 18.997], [3.31, 5.375, 22.607], [0.913, 3.626, 20.604], [0.874, 8.878, 22.562], [1.196, 0.133, 18.494], [9.09, 1.671, 17.117], [8.562, 8.877, 22.61], [6.506, 3.637, 18.534], [6.162, 3.631, 20.597], [3.758, 8.931, 17.249], [3.82, 1.793, 17.13], [1.22, 7.093, 18.435], [7.413, 3.629, 22.183], [3.316, 8.882, 22.606], [6.12, 8.88, 22.551], [4.752, 8.881, 21.077], [2.39, 1.897, 18.668], [10.004, 8.879, 21.088], [3.316, 1.879, 22.606], [7.575, 5.465, 18.898], [3.632, 3.629, 20.789], [7.845, 10.473, 16.948], [2.574, 0.098, 16.97], [2.306, 8.836, 18.711], [3.637, 7.129, 20.797], [0.308, 2.86, 16.721], [4.752, 1.881, 21.076], [7.416, 0.127, 22.183], [0.872, 1.88, 22.565], [10.004, 1.88, 21.089], [2.166, 3.627, 22.187], [6.44, 0.156, 18.469], [1.155, 3.884, 11.787], [8.885, 7.132, 20.792], [6.116, 5.38, 22.554], [2.166, 7.129, 22.187], [6.163, 7.127, 20.595], [0.915, 7.132, 20.603], [2.579, 7.188, 16.797], [3.636, 0.131, 20.79], [5.514, 3.321, 16.749], [3.228, 1.87, 15.166], [2.171, 0.128, 22.188], [0.98, 0.983, 14.626], [6.336, 7.186, 18.493], [5.035, 5.312, 18.69], [10.287, 1.86, 18.941], [5.099, 1.962, 18.924], [0.868, 5.383, 22.555], [5.062, 7.294, 16.956], [8.558, 5.381, 22.606], [4.75, 5.378, 21.079], [3.803, 5.564, 16.942], [6.12, 1.882, 22.55], [4.99, 8.904, 18.935], [2.294, 5.38, 18.582], [6.832, 3.64, 15.254], [8.159, 3.973, 16.949], [8.889, 0.129, 20.797], [0.914, 0.128, 20.607], [6.164, 0.128, 20.597], [8.996, 8.842, 17.454], [10.0, 5.382, 21.082], [8.244, 2.055, 15.182], [8.861, 5.632, 17.572], [8.175, 0.976, 12.042], [10.298, 10.489, 17.031], [7.617, 1.919, 18.529], [7.392, 1.193, 13.691], [2.685, 1.796, 12.703], [6.571, 10.145, 14.082], [7.808, 7.13, 17.05], [0.492, 3.803, 14.224], [1.468, 2.633, 15.24], [2.531, 0.367, 13.834]]}, "structure_after_r2SCAN": {"cell_angstrom": [10.5, 10.5, 28.0], "elements": "O O O O Si O Si O O O O O Si O O Si Si Si O Si Si O O O Si O Si O O Si O O O Si O O O O O Si Si O O Si O O O O O Si Si O O O O O O Si Si O Si O O O Si Si O O Si O O Si O O Hf Hf O O O O O O O O O Hf Hf O Hf O Hf Hf Hf Hf O O Hf O Hf O O O O O O O O Hf Hf O Hf Hf Hf O O O Hf O O O O O O Hf O Hf O O O O O O Hf Hf O O O Hf O O O O Hf Hf O Ti O O O Ti O O O O Ti Ti", "tags": "101100001101111010111001000011101101111100010001011101000000111001010010112112121122211212111222212212111212222211222221211211111212212111122212111111111111", "positions_angstrom": [[5.015, 9.524, 11.985], [8.443, 6.073, 7.931], [4.432, 5.068, 14.659], [4.004, 9.276, 14.472], [9.724, 2.888, 8.413], [2.887, 0.908, 8.117], [4.263, 3.494, 7.085], [10.034, 6.24, 5.921], [2.18, 9.496, 12.421], [2.643, 7.33, 10.798], [4.219, 4.968, 6.418], [9.773, 6.507, 10.256], [3.546, 1.777, 9.312], [4.19, 8.924, 9.512], [9.757, 5.601, 12.814], [7.697, 0.242, 5.942], [1.557, 2.317, 11.631], [8.454, 5.959, 6.298], [6.282, 2.046, 13.573], [10.344, 4.112, 12.731], [5.64, 5.728, 13.802], [3.634, 6.554, 8.28], [2.22, 6.694, 6.115], [0.274, 1.327, 11.599], [1.938, 1.7, 7.031], [7.77, 4.581, 5.708], [6.352, 8.117, 6.202], [4.83, 7.526, 6.058], [7.526, 5.147, 10.133], [5.132, 9.908, 10.396], [5.869, 5.206, 12.264], [3.028, 2.708, 6.329], [8.916, 8.856, 9.14], [8.917, 5.503, 9.337], [8.655, 2.882, 7.225], [9.132, 2.027, 9.681], [5.499, 7.334, 13.618], [2.856, 3.318, 16.442], [2.399, 2.116, 10.334], [9.266, 1.822, 11.289], [7.491, 9.409, 8.585], [9.236, 10.458, 5.499], [0.541, 7.594, 8.016], [1.528, 8.427, 11.403], [6.641, 9.567, 5.47], [3.904, 3.24, 8.677], [10.012, 4.357, 9.047], [6.662, 9.784, 9.913], [6.643, 8.289, 7.785], [3.924, 7.328, 9.722], [6.619, 6.086, 11.125], [0.946, 9.215, 10.112], [7.672, 0.173, 7.576], [0.154, 7.88, 12.16], [0.144, 10.117, 7.783], [0.609, 8.67, 5.615], [5.844, 3.1, 6.914], [0.024, 8.908, 8.864], [0.727, 7.261, 6.416], [7.322, 1.73, 5.39], [9.451, 6.835, 11.804], [9.08, 3.186, 12.211], [5.36, 6.784, 10.336], [1.306, 0.767, 5.858], [0.179, 10.134, 6.153], [5.278, 8.925, 13.5], [0.671, 2.4, 7.831], [7.803, 7.081, 11.809], [3.73, 6.478, 6.682], [7.495, 7.1, 5.656], [4.691, 0.94, 10.082], [7.357, 3.101, 6.296], [6.996, 5.151, 14.527], [5.298, -0.223, 16.714], [7.623, 6.732, 21.858], [1.436, 3.182, 18.122], [10.426, 4.834, 18.527], [8.771, 1.483, 22.286], [10.406, 6.681, 16.768], [9.097, 3.234, 20.473], [7.746, 8.476, 18.544], [10.5, 8.458, 18.678], [3.521, 4.979, 22.284], [1.124, 3.23, 20.28], [1.084, 8.482, 22.239], [1.412, -0.254, 18.192], [9.332, 1.267, 16.792], [8.772, 8.481, 22.286], [6.719, 3.261, 18.22], [6.372, 3.235, 20.274], [3.954, 8.564, 16.86], [4.035, 1.419, 16.888], [1.416, 6.73, 18.112], [7.624, 3.233, 21.86], [3.527, 8.486, 22.283], [6.331, 8.484, 22.228], [4.963, 8.485, 20.753], [2.59, 1.545, 18.39], [10.215, 8.483, 20.764], [3.526, 1.483, 22.282], [7.78, 5.077, 18.594], [3.843, 3.233, 20.465], [8.06, 10.066, 16.631], [2.789, -0.245, 16.698], [2.52, 8.46, 18.372], [3.847, 6.733, 20.473], [0.495, 2.508, 16.414], [4.962, 1.485, 20.753], [7.626, -0.269, 21.86], [1.082, 1.484, 22.241], [10.214, 1.484, 20.765], [2.376, 3.231, 21.863], [6.667, -0.241, 18.149], [1.03, 3.86, 11.646], [9.096, 6.736, 20.468], [6.326, 4.984, 22.23], [2.376, 6.733, 21.864], [6.373, 6.731, 20.272], [1.125, 6.736, 20.279], [2.74, 6.83, 16.481], [3.846, -0.265, 20.466], [5.691, 2.983, 16.436], [3.533, 1.496, 14.917], [2.381, -0.268, 21.865], [1.168, 0.674, 14.63], [6.519, 6.794, 18.163], [5.238, 4.93, 18.389], [10.489, 1.472, 18.625], [5.322, 1.586, 18.615], [1.079, 4.987, 22.232], [5.245, 6.88, 16.616], [8.769, 4.985, 22.283], [4.96, 4.982, 20.755], [3.939, 5.209, 16.65], [6.33, 1.486, 22.227], [5.206, 8.509, 18.584], [2.48, 4.997, 18.249], [7.024, 3.253, 14.966], [8.342, 3.62, 16.61], [9.099, -0.267, 20.474], [1.125, -0.268, 20.284], [6.374, -0.268, 20.274], [9.194, 8.438, 17.143], [10.21, 4.986, 20.759], [8.418, 1.636, 14.9], [9.06, 5.25, 17.268], [8.241, 0.736, 11.9], [10.511, 10.082, 16.749], [7.827, 1.544, 18.173], [7.457, 0.728, 13.546], [2.434, 1.955, 12.934], [6.65, 9.662, 13.974], [7.995, 6.73, 16.733], [0.522, 3.649, 14.124], [1.747, 2.452, 14.906], [2.66, 0.15, 13.812]]}, "run_times": ["melt and quench of 2 cells with the learned potential PET-MAD, 64 runs (156 atoms): 2,020 to 5,730 s each on 4 vCPUs (AMD EPYC, Intel Xeon).", "r²SCAN relaxation, 128 runs (156 atoms): 102 to 724 s each on 16 vCPUs (AMD EPYC, Intel Xeon).", "HSE06 single point, 4 runs (156 atoms): 364 to 575 s each on 16 vCPUs (AMD EPYC)."]}